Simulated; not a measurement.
{"formula": "TaTcSi", "space_group": "P-62m", "property": "relaxed structure and formation energy", "method": {"name": "r²SCAN", "program": "dft", "known_error": "On alloys and other crystals with few anions or none in our tests, it missed measured formation enthalpies by 0.05 eV per atom and volumes by 1.5% on average. Its competing phases and elements may have used any of our builds. Put on one zero, their energies agreed within 0.13 meV per atom in nine of ten, but about one magnetic run in fifty ended in another state."}, "notes": ["A learned potential took the relaxation's first steps, and DFT finished it. No distortion of lower symmetry was looked for, except any that an order of spins or orbitals brings, so the crystal may be unstable against one.", "The values with spin–orbit coupling rest on a further run, with no atom moved. All the others leave it out.", "The hull is built from a list of measured and predicted phases of these elements, in the same method. Most of those were relaxed by a learned potential and then loosely by DFT, which in a few left the potential's cell as it was.", "In our tests the cohesive energies of 22 transition metals missed by 0.4 eV per atom on average, and a compound carries its elements' errors in proportion.", "The density takes Tc's mass number as 98.", "The states at the Fermi level are averaged over about 0.1 eV.", "A label such as Si1 counts that element's sites, in the structure's order.", "The formation energy is relative to bcc Ta, hcp Tc and diamond Si.", "Technetium has no stable isotope, so this crystal is radioactive."], "structure": {"cell": {"a": 6.839, "c": 3.248}, "sites": [["Ta", "3f", 0.4002, 0, 0], ["Tc", "3g", 0.7394, 0, 0.5], ["Si", "1a", 0, 0, 0], ["Si", "2d", "1/3", "2/3", 0.5]], "relaxed_in": "r²SCAN", "before_relaxation": {"source": "a guess, made by putting other elements into another crystal's structure, and relaxing or resizing it with learned potentials", "space_group": "P-62m", "cell": {"a": 6.736, "c": 3.352}, "sites": [["Ta", "3f", 0.4069, 0, 0], ["Tc", "3g", 0.7454, 0, 0.5], ["Si", "1a", 0, 0, 0], ["Si", "2d", "1/3", "2/3", 0.5]]}}, "values": {"formation_energy_eV_per_atom": -0.656, "energy_above_hull_meV_per_atom": 0, "cohesive_energy_eV_per_atom": 6.95, "band_gap_eV": 0.0, "states_at_fermi_level_per_eV_per_atom": 0.68, "unenhanced_sommerfeld_coefficient_mJ_per_K2_per_mol_of_atoms": 1.6, "density_g_per_cm3": 11.62, "volume_Å3_per_atom": 14.62, "magnetic_order": "none", "formation_energy_with_spin_orbit_eV_per_atom": -0.655, "band_gap_with_spin_orbit_eV": 0.0, "states_at_fermi_level_with_spin_orbit_per_eV_per_atom": 0.67, "dimensions_of_bonding": 3, "is_polar": false, "nearest_neighbours_Å": {"Tc–Si": 2.41, "Ta–Si": 2.65}, "neighbours": {"Ta": "5 Si (4 at 2.65 and 1 at 2.74 Å), 6 Tc (2 at 2.83 and 4 at 2.90 Å) and 2 Ta at 3.25 Å", "Tc": "4 Si (2 at 2.41 and 2 at 2.56 Å), 6 Ta (2 at 2.83 and 4 at 2.90 Å) and 2 Tc at 3.09 Å", "Si1": "6 Tc at 2.41 Å and 3 Ta at 2.74 Å", "Si2": "3 Tc at 2.56 Å and 6 Ta at 2.65 Å"}, "shortest_distances_of_other_pairs_Å": {"Si–Si": 3.25}, "lowest_mixture_of_other_formulas": [{"formula": "Tc4Si7", "space_group": "Cm", "share_of_atoms": 0.39, "formation_energy_eV_per_atom": -0.57, "structure_is_by_analogy": true}, {"formula": "TaTc", "space_group": "Pm-3m", "share_of_atoms": 0.383, "formation_energy_eV_per_atom": -0.58, "structure_is_from": "the Materials Project"}, {"formula": "Ta5Si3", "space_group": "I4/mcm", "share_of_atoms": 0.227, "formation_energy_eV_per_atom": -0.669, "structure_is_from": "the Materials Project"}], "energy_above_that_mixture_meV_per_atom": -59}, "notes_on_the_results": {"notes": ["Learned potentials relaxed some other structures of this formula and put them higher, and DFT didn't calculate them, so one may still be lower. The nearest is in space group Ima2, and is estimated to lie about 5 meV per atom higher.", "The relaxed crystal is itself among the listed phases, one built by analogy with a form of NbReSi.", "No lower state came from starting with parallel or opposed spins."]}, "run_times": {"relaxation_and_ground_state": ["The learned potential PET-MAD, first guess at the structure, which DFT may not use (9 atoms): 9 s on 4 vCPUs (AMD EPYC).", "r²SCAN single point, 10 runs: from 10 s (9 atoms, 275 k-points, light settings) to 49 s (18 atoms, 150 k-points, spin-polarised, light settings) on 4 vCPUs (Intel Xeon), summing to 3.9 min.", "r²SCAN single point, 3 runs (18 atoms, spin-polarised, light settings): from 30 s (198 k-points) to 43 s (150 k-points) on 16 vCPUs (Intel Xeon), summing to 1.9 min.", "r²SCAN relaxation (9 atoms, 396 k-points, 7 steps): 34 s on 4 vCPUs (Intel Xeon).", "r²SCAN relaxation (9 atoms, 960 k-points, 5 steps): 20 s on 16 vCPUs (Intel Xeon).", "r²SCAN single point with band energies (9 atoms, 432 k-points, bands at 162 k-points): 29 s on 4 vCPUs (Intel Xeon).", "r²SCAN single point with density of states (9 atoms, 225 k-points, 1,800-point k-mesh for the density of states): 22 s on 4 vCPUs (Intel Xeon).", "r²SCAN+SOC single point with density of states (9 atoms, 225 k-points, 1,800-point k-mesh for the density of states): 28 s on 16 vCPUs (Intel Xeon).", "Together these used 65 vCPU-minutes."]}}